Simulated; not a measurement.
{"formula": "MoTe2", "space_group": "P6_3/mmc", "property": "point defect", "of": {"defect": "I on Te's site"}, "method": {"name": "r²SCAN+rVV10 supercell at one k-point, searched from several starting structures in PBEsol, corrected for its size, and set against HSE06's band edges", "program": "VASP 6.6.1, with our DFT code for the band edges and the permittivity, our DFT code for the search for higher spins, and pydefect 0.10.1 for the correction", "known_error": "Twenty donors' levels were 0.15 eV from measured ones on average, but the seven deeper than 0.1 eV were 0.4 off and the worst 1.4; formation energies were 0.5 eV off for Schottky and Frenkel pairs, nearly all in halides, and a like calculation of neutral oxygen vacancies was 0.8 eV off."}, "notes": ["Charges from +1 to −1 were calculated, in a supercell of 54 atoms whose images lie 10.6 Å apart. There, at one mean-value k-point, away from Γ, VASP relaxed ten defect structures with PBEsol, and then, with r²SCAN+rVV10, the best at each charge that the defect held. A relaxation stops, often at its first step in the second functional, once it is predicted to gain under 4 meV more in the first or 8 meV in the second, and that gain is counted. One that runs out of steps may have up to 50 meV left. The size correction (after Kumagai and Oba) uses a static permittivity of 9 to 20 by axis.", "I₂ is taken as no richer than at 1000 K and 1 bar, and all else is at 0 K.", "Only the nearest neighbours are listed, so longer bonds may be left out.", "The remaining notes are on the crystal's structure and ground state.", "Without spin–orbit coupling, a narrow gap in r²SCAN+rVV10 of a compound of Sb, Te, Hg or Tl can be too wide as well as too narrow."], "caution": "Some of these results are doubtful; see the notes after them.", "values": {"host_band_gap_eV": 1.19, "stable_charges": [1, 0], "transition_levels": [{"charges": "+1/0", "above_valence_band_eV": 0.95, "below_conduction_band_eV": 0.23}], "formation_energy_with_fermi_level_at_valence_band_top_eV": {"+1": 0.94, "0": 1.9, "-1": 3.13}, "formation_energy_with_fermi_level_in_mid_gap_eV": 1.54, "growth_for_these_energies": {"favours_the_defect": "most", "chemical_potentials_from_elements_at_0_K_eV": {"I": -1.06, "Te": -0.36}, "in_equilibrium_with": ["I₂ gas at 1000 K and 1 bar", "solid Mo₃Te₄ from the Materials Project"]}, "unpaired_electrons": {"+1": 0, "0": 1}}, "structure": {"cell": {"a": 3.542, "c": 14.18}, "sites": [["Mo", "2c", "1/3", "2/3", 0.25], ["Te", "4f", "1/3", "2/3", 0.6234]], "relaxed_in": "r²SCAN+rVV10", "starting_structure": "a measured one from the Crystallography Open Database"}, "ground_state": {"method": "r²SCAN+rVV10", "program": "our DFT code", "energy_above_hull_meV_per_atom": 0, "magnetic_order": "none"}, "notes_on_the_results": {"notes": ["Aligned by the mean electrostatic potential, HSE06's valence-band top lies 0.22 eV below r²SCAN+rVV10's, and its conduction-band bottom 0.11 eV above r²SCAN+rVV10's, whose gap is 0.86 eV with the supercell's settings. These values leave out spin–orbit coupling, which narrows the ground state's gap by 0.02 eV. Unless it is said below, a deep level stays put while those edges move, so its depth changes by that edge's shift.", "With r²SCAN+rVV10, VASP also ran the states that are stable or nearly so in a larger supercell, of 114 atoms whose images lie 15.4 Å apart, but at a charge of 0, a carrier that was held in the first cell didn't stay localised there. So they all keep the first cell's energies, of which that state's is less sure than usual.", "No negative state was found to be stable in the gap (though the crossing (0/−1) lies only 0.05 eV inside the conduction band).", "At a charge of +1, it has 3 Mo at 2.72 Å, where Te had 3 Mo at 2.72 Å. At a charge of 0, with one unpaired electron and 70% of the atoms' spin on two Mo, it has 3 Mo at 2.75 to 2.79 Å, where Te had 3 Mo at 2.72 Å.", "Where a closed shell's last filled and first empty orbitals lay close in energy and were at least partly localised, our DFT code relaxed it in r²SCAN+rVV10 both without spin and as a triplet. For the charge of −1, where they lay 0.16 eV apart, the triplet was then relaxed in VASP too, and there it lies 0.35 eV lower than the closed shell once the spread carriers have moved with the band edges (0.13 eV lower before), and so takes its place. No state with opposed spins and no net moment was sought.", "The following capture's numbers are only for information, and aren't settled, since a carrier didn't stay localised in the larger supercell. At a charge of 0 the defect can capture a hole from the valence-band top, which frees 0.95 eV. The atoms then move, by 3.0 amu^½ Å in mass-weighted distance, and give 0.18 eV to phonons, so the emission peaks at 0.77 eV. By the forces that set off that motion, the phonons' mean energy is 19 meV, and so the Huang–Rhys factor is 9.3. That makes the band 0.14 eV wide at half its height in the cold, and 0.23 eV at 300 K. The two states' parabolas cross 0.83 eV up, which is the classical barrier to capture without light. Any error in HSE06's gap passes into these energies."]}, "run_times": {"this_property": ["Our DFT code, r²SCAN single point, 2 runs (6 atoms): 9 s (363 k-points) and 11 s (98 k-points) on 4 vCPUs.", "Our DFT code, r²SCAN single point with band energies, 3 runs (6 atoms): from 5 s (243 k-points, bands at 14 k-points) to 10 s (243 k-points, bands at 91 k-points) on 4 vCPUs, summing to 21 s.", "Our DFT code, HSE06 single point with band energies (6 atoms, 128 k-points, bands at 3 k-points): 39 s on 16 vCPUs (AMD EPYC).", "Our DFT code, HSE06 single point (6 atoms, 128 k-points): 21 s on 16 vCPUs (AMD EPYC).", "Our DFT code, r²SCAN DFPT Γ-point phonons, permittivity and Born charges with their ground state (6 atoms, 243 k-points, 243-point k-mesh for the density and further k-points of its own for the field's response): 24 s on 16 vCPUs (AMD EPYC).", "pydefect, finite-size charge corrections, 18 runs: 2 to 5 s each on 4 vCPUs, summing to 46 s.", "Our DFT code, r²SCAN+rVV10 relaxation of a supercell's atoms, to compare its spins, 2 runs (54 atoms, 1 k-point): 2.4 min (2 steps) and 13 min (spin-polarised, 5 steps) on 4 vCPUs (Intel Xeon).", "Its runs, timed or not, include those on the perfect crystal, and any on an element, but not those behind its hull of competing phases."]}}